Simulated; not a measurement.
{"formula": "Ba4AgSb3O12", "space_group": "Im-3m", "property": "Seebeck coefficient against doping and temperature", "of": {"carriers": "electrons"}, "method": {"name": "Boltzmann equation at a constant relaxation time, on r²SCAN's bands with spin–orbit coupling", "program": "The DFT code and BoltzTraP2 26.3.1", "known_error": "In our tests on 18 doped crystals with gaps under 1 eV in r²SCAN, it missed 76 measured coefficients by 24 μV/K in the median, and nine in ten by under 100."}, "notes": ["BoltzTraP2 interpolated the bands from 36 k-points that symmetry leaves distinct, and misses further points near the edges by about 1 meV.", "The undoped values hang on the gap, and the coefficient above all on the assumption that electrons and holes have the same relaxation time. At 300 K they hold only for a perfect crystal, since a real one's defects can outnumber so few carriers.", "Each mass is that of one parabolic band with as many electrons and the same conductivity or Seebeck coefficient. Those are of the electrons alone, and count the undoped crystal's own among them.", "While one sign of carrier conducts, the coefficient depends on how the relaxation time changes with energy, and not on its length. The second set of values has scattering in proportion to the density of states, which in doped crystals missed measurements by more, nearly always falling short, and sometimes had the wrong sign.", "The highest power factor is sought among the dopings of 10¹⁷ to 10²¹ per cm³ that give the coefficient the carriers' own sign, and leave the Fermi level within 0.5 eV of the gap.", "Doping only moves the Fermi level in the static crystal's bands, which is crude at 10²¹ per cm³. Phonon drag and polarons are left out, and whether the crystal can be so doped or so heated isn't calculated.", "The remaining notes are on the crystal's structure and ground state.", "r²SCAN puts Cu's and Ag's filled d levels too high, so such a compound's gap is typically 0.8 to 1.5 eV too narrow, and can close."], "caution": "Some of these results are doubtful; see the notes after them.", "structure": {"cell": {"a": 8.362}, "sites": [["Ag", "2a", 0, 0, 0], ["Ba", "8c", 0.25, 0.25, 0.25], ["Sb", "6b", 0, 0.5, 0.5], ["O", "12d", 0.25, 0, 0.5], ["O", "12e", 0.2739, 0, 0]], "relaxed_in": "r²SCAN", "starting_structure": "a calculated one from the Alexandria database"}, "values": {"net_doping_per_cm3": [1e+18, 1e+19, 1e+20, 1e+21], "seebeck_coefficient_microvolt_per_K": {"300 K": [-322, -143, -38, null], "600 K": [-295, -218, -74, null], "900 K": [-194, -210, -106, null]}, "seebeck_coefficient_with_scattering_by_density_of_states_microvolt_per_K": {"300 K": [-274, -106, -21, null], "600 K": [-312, -175, -44, null], "900 K": [-230, -193, -67, null]}, "conductivity_over_relaxation_time_1e18_per_ohm_m_s": {"300 K": [0.11, 1.0, 9.4, null], "600 K": [0.19, 1.0, 9.3, null], "900 K": [0.95, 1.5, 9.2, null]}, "undoped_seebeck_coefficient_microvolt_per_K": {"300 K": -468, "600 K": -254, "900 K": -189}, "undoped_seebeck_coefficient_with_scattering_by_density_of_states_microvolt_per_K": {"300 K": -674, "600 K": -344, "900 K": -235}, "undoped_conductivity_over_relaxation_time_1e18_per_ohm_m_s": {"300 K": 0.001, "600 K": 0.14, "900 K": 0.91}, "undoped_carriers_of_each_sign_per_cm3": {"300 K": 8000000000000000.0, "600 K": 1.2e+18, "900 K": 8.3e+18}, "fermi_level_above_the_conduction_band_bottom_eV": {"300 K": [-0.03, 0.05, 0.28, null], "600 K": [-0.09, 0.02, 0.27, null], "900 K": [-0.05, 0.0, 0.26, null]}, "conductivity_mass_in_electron_masses": {"300 K": [0.27, 0.27, 0.3, null], "600 K": [0.28, 0.28, 0.3, null], "900 K": [0.29, 0.29, 0.31, null]}, "seebeck_mass_in_electron_masses": {"300 K": [0.26, 0.26, 0.27, null], "600 K": [0.27, 0.27, 0.28, null], "900 K": [0.27, 0.27, 0.28, null]}, "highest_power_factor_over_relaxation_time_1e10_W_per_m_K2_s": {"300 K": 2.1, "600 K": 5.9, "900 K": 10}, "doping_at_that_power_factor_per_cm3": {"300 K": 1e+19, "600 K": 3e+19, "900 K": 7e+19}, "seebeck_coefficient_at_that_power_factor_microvolt_per_K": {"300 K": -135, "600 K": -134, "900 K": -126}, "gap_of_these_bands_eV": 0.4}, "ground_state": {"method": "r²SCAN", "program": "dft", "energy_above_hull_meV_per_atom": 0, "magnetic_order": "none"}, "notes_on_the_results": {"notes": ["The undoped crystal's own electrons and holes change the coefficient by 10 μV/K or more up to 10¹⁸ per cm³ at 600 K and up to 10¹⁹ at 900 K, and the second set's often at heavier doping and lower temperature too. Those values hang on the gap, and on giving electrons and holes the same relaxation time. r²SCAN usually makes a gap too narrow. HSE06 gives these bands a gap of 1.23 eV.", "The bands have a gap of 0.40 eV, against a gap of 0.42 eV without spin–orbit coupling.", "Within 0.3 eV of their bottom, the conduction bands have minima at Γ (one valley).", "A null Seebeck coefficient at one doping is where the Fermi level would lie over 0.5 eV beyond the gap, which wasn't calculated."]}, "run_times": {"this_property": ["r²SCAN+SOC single point with band energies, 3 runs (20 atoms, 4×4×4 k-mesh): from 16 s (bands at 8 k-points) to 40 s (bands at 42 k-points) on 16 vCPUs (Intel Xeon), summing to 73 s.", "BoltzTraP2, band interpolation and Boltzmann transport (20 atoms, 4 bands, 36 irreducible k-points): 3 s on 4 vCPUs (Intel Xeon).", "BoltzTraP2, band interpolation and search for valleys (20 atoms, 4 bands, 36 irreducible k-points): 2 s on 4 vCPUs (Intel Xeon).", "Together these used 20 vCPU-minutes."]}}